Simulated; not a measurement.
{"formula": "CsCuNiF5", "space_group": "Imma", "property": "orbital make-up of the electronic states", "method": {"name": "r²SCAN+U (U = 3 eV on Cu and 2.4 eV on Ni), with Löwdin's projections of the states", "program": "our DFT code", "known_error": "In our tests on eleven compounds of Cr to Ni, VASP's U, which acts on other orbitals than our DFT code's, gave the d states 1 to 9 points more of the valence edge, in one made the lowest empty state another band's, and moved the d states' centre up by up to 0.4 eV and the anion's p down by up to 0.6 in the five where those were compared, while another choice of orbitals often changes a share by 10 to 60% of itself."}, "notes": ["Our DFT code projects the states on free atoms' orbitals, made orthogonal by Löwdin's method, and our own script averages over energy, so counts and shares are approximate.", "A shell's centre is the mean energy of the middle 80% of its filled states, over all its element's atoms, and its marks are the means around their 10% and 90% points. Its count includes its share of the bonds, so a formally empty shell has one too.", "What a shell has below the lowest energy that is counted, as in the 2s bands of N, O and F, is left out, so its count can be short.", "Energies are from the valence-band top, and states are counted down to −12 eV, or −17 for Cs 5p. A shell may have gaps between its marks, so its centre is a mean and needn't be a level. Weight in a distant band can pull a mark far out, and the centre too.", "The U lowers the filled states of the shell that it acts on and raises the empty ones, so these figures depend on its size.", "The shares of the highest filled and the lowest empty state are means over any states that are degenerate with them. Those within 0.3 eV can differ, since a flatter band nearby can outweigh that state.", "The rest of the states lies in shells that aren't named, such as most elements' outer s, or in no orbital, as between the atoms. Most metals' empty p shells aren't projected on, so their neighbours' counts and shares take in part of that weight.", "The empty d shell of Cs isn't projected on, so the other atoms' shares take in part of that weight.", "These states are calculated without spin–orbit coupling, which would split Cs 5p.", "The remaining notes are on the crystal's structure and ground state.", "In our tests on five chlorides and bromides, the gap in r²SCAN with a U was up to 1.5 eV too narrow. We have tested no fluoride, whose gap may be several eV too narrow.", "r²SCAN+U can choose the wrong magnetic order, or give one to a crystal that really has none.", "Where Cu is beyond divalent, the gap and the moments can be false: r²SCAN with a U gave both to LaCuO₃, whose films are paramagnetic metals (Wang et al., arXiv:2504.07369, 2025)."], "caution": "The crystal's structure or ground state is in some doubt; see the notes after the results.", "values": {"filled_shells": {"Cs 5p": {"electrons_per_atom": 6.0, "centre_eV": -5.51, "lower_mark_eV": -6.0, "upper_mark_eV": -3.9}, "Cu 3d": {"electrons_per_atom": 9.1, "centre_eV": -3.49, "lower_mark_eV": -5.7, "upper_mark_eV": -1.7}, "Ni 3d": {"electrons_per_atom": 8.1, "centre_eV": -1.66, "lower_mark_eV": -4.6, "upper_mark_eV": -0.3}, "F 2p": {"electrons_per_atom": 5.7, "centre_eV": -3.01, "lower_mark_eV": -5.3, "upper_mark_eV": -1.2}}, "shares_within_0.3_eV_of_the_valence_band_top_percent": {"Ni 3d": 62, "F 2p": 34, "Cu 3d": 2, "the rest": 1}, "shares_within_0.3_eV_of_the_conduction_band_bottom_percent": {"Cu 3d": 72, "F 2p": 24, "Ni 3d": 1, "the rest": 3}, "shares_of_the_highest_filled_state_percent": {"F 2p": 55, "Ni 3d": 42, "the rest": 3}, "shares_of_the_lowest_empty_state_percent": {"Cu 3d": 77, "F 2p": 20, "the rest": 3}, "other_spins_edge_below_the_valence_band_top_eV": 0.03, "other_spins_edge_above_the_conduction_band_bottom_eV": 2.01, "top_and_bottom_have_opposite_spins": false}, "structure": {"cell": {"a": 6.423, "b": 7.444, "c": 10.361}, "sites": [["Cs", "4e", 0, 0.25, 0.6204], ["Cu", "4c", 0.25, 0.25, 0.25], ["Ni", "4a", 0, 0, 0], ["F", "4e", 0, 0.25, 0.9249], ["F", "16j", 0.2256, 0.0721, 0.1238]], "relaxed_in": "r²SCAN+U (U = 3 eV on Cu and 2.4 eV on Ni)", "starting_structure": "a guess, made by putting other elements into another crystal's structure, and relaxing or resizing it with learned potentials"}, "ground_state": {"method": "r²SCAN+U", "program": "our DFT code", "energy_above_hull_meV_per_atom": 6, "magnetic_order": "ferrimagnetic"}, "notes_on_the_results": {"notes": ["The highest energy at which Cs 5p holds most of the states is −5.36 eV, with no empty range between that and the next filled states.", "The remaining notes are on the crystal's structure and ground state.", "The electrons with a U may settle in several states, and this is the lowest that a search found in this cell."]}, "run_times": {"this_property": ["Our DFT code, r²SCAN+U single point with density of states (16 atoms, 5×5×5 k-mesh, 12×12×12 k-mesh for the density of states, spin-polarised): 2.5 min on 16 vCPUs (Intel Xeon)."]}}